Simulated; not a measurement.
{"formula": "Ga2O3", "crystal": "β-Ga2O3", "space_group": "C2/m", "property": "how much a point defect lowers the lattice thermal conductivity", "of": {"defect": "C on Ga's site", "site": "4i (0.0907, 0, 0.295)", "charge": 1, "unpaired_electrons": 0, "guest's_distance_from_that_site_in_r²SCAN_Å": 0.56, "masses_amu": {"C": 12.0, "Ga": 69.7}, "1e20_per_cm3_as_percent_of_the_atoms": 0.11}, "series": ["Defects on Ga's site in β-Ga2O3, at a charge of +1, as scatterers of heat", "C on Ga's site in β-Ga2O3, at each charge, as a scatterer of heat", "C on Ga's site in different crystals, at a charge of +1, as a scatterer of heat"], "method": {"programs": "VASP 6.6.1 for the forces, phono3py 4.13 for three-phonon scattering and the Boltzmann equation, FourPhonon 1.3 for four-phonon scattering, and our own scripts for the sum over the three lowest branches, isotope scattering (by Tamura's formula), relaxations, force constants and T-matrix", "steps": ["The defect's spin and starting structure were taken from a separate search of ours in VASP, among several structures. By that search's energies in r²SCAN, set against HSE06's band edges, this is its stable charge for Fermi levels from 0 to 4.17 eV above the valence-band top, in a gap of 4.2 eV.", "It was relaxed in r²SCAN in supercells of 90 and 160 sites, and from r²SCAN's structure in HSE06 and in PBEsol in 90, each at that method's own lattice constants, in a uniform background charge. Its distances and stretching constants are given for the large supercell in r²SCAN, and for the small one in the other two.", "In each of those, force constants were calculated for the guest and its first neighbours, and for any far-moved or spin-bearing atoms and their neighbours, by moves of ±0.02 Å, with symmetry used for equivalent atoms. In r²SCAN's small supercell that was done for the nearest 18 atoms, out to about the second neighbours, and every method takes the outer ones' part from there. In r²SCAN's large supercell it was also done for 4 atoms at the ends of the bonds beyond those that the strain weakens most, and every method takes their part from there. HSE06 and PBEsol take the change from the small supercell to the large one from r²SCAN. Further out, to about 9 Å, the change in the force constants comes from the defect's strain and the pure crystal's third-order constants.", "Each phonon's rate of scattering is the T-matrix's, which holds to all orders for one defect in an endless crystal (after Mingo and others, 2010). It's averaged over the defect's orientations, multiplied by the concentration, and added to the phonon's other rates. A rate that is given for a frequency is a weighted mean over the phonons within about 12% of it, each scaled to it as the fourth power (or within about 20% and as the square, for the pure crystal's). So near a sharp resonance it can be far from the rate at that very frequency. Mass and bonds interfere, so their separate parts don't add up to the whole. A resonance here is a frequency at which one scattering channel's phase shift rises through an odd multiple of π/2, where that channel scatters as strongly as it can. It may be sharp or very broad, and is counted only if the shift goes on by at least 0.1π before it falls back. The shifts are found with the crystal's spectrum smoothed over about 0.2% of its highest frequency, so a resonance that needs a sharper feature of that spectrum, such as a flat band's edge, isn't counted. In 200 tests on coarser grids of frequencies and wavevectors, 96% gave the same result within 3%. In the others the lowest resonance moved by up to 60%, or was found on only one grid.", "The pure crystal was relaxed in each method, at 0 K and with no thermal expansion. HSE06's was relaxed in r²SCAN with the hybrid's change in the forces and stress added, as found in a supercell of 90 atoms.", "Its harmonic force constants come from moving each atom by ±0.02 Å, in r²SCAN in a supercell of 160 atoms. HSE06's and PBEsol's are those, plus the method's own difference from r²SCAN in 90 atoms. Each supercell has one k-point, away from Γ, and a cutoff of 420 eV. The dipoles' long-range part has VASP's Born charges in PBEsol, and the electronic permittivity in r²SCAN from our DFT code. It's multiplied by 1.05 in HSE06 and 0.91 in PBEsol, as fitted to their distant force constants.", "Its third- and fourth-order constants were fitted to the forces in small, randomly shaken supercells, in r²SCAN and in PBEsol. HSE06 has no fit of its own. It takes r²SCAN's, with the third order multiplied by 0.99, the ratio of the two methods' cubic forces in one shaken supercell.", "The conductivity is the lattice's alone, with three-phonon, four-phonon and natural isotope scattering, and is a mean over directions unless one is named. Relaxation times were summed over a mesh of 2,990 wavevectors, except in the three lowest branches, which our own script summed over 6,000 distinct ones that crowd towards Γ. There the three- and four-phonon rates are interpolated, with the three-phonon ones near Γ calculated on meshes two and four times as fine. For longer waves than were calculated, both are taken to fall as the square of the frequency. What the full solution of the Boltzmann equation adds to the relaxation times' result was taken from a mesh of 126 wavevectors, and the tunnelling between branches was added."], "known_error": "This method missed our pass mark against measurements at 300 K. For 11 impurities that give few free carriers, r²SCAN's added thermal resistivity is typically off by a factor of 1.6, either way, where the mark was 1.5. The worst three are off by 2.5 to 3, and the conductivity itself typically by 22%. Of 21 pairs of their samples that differ clearly, 15 are in the right order. A twelfth impurity gave no result. No oxide is in that check. It's much worse for dopants that give free carriers. For five in Si, 3C-SiC and GaN, the measured added resistivity is typically four times r²SCAN's, and can be far more, probably because the carriers' own scattering is left out. So these values aren't those of a crystal with that many free carriers. The change in the force constants is cut off beyond the nearest atoms, in every method alike. Against r²SCAN's own forces for a frozen sound wave, on ten dopants, that put the bonds' part of the scattering off by about 10% in the middle of the acoustic band, and by a typical factor of 1.5 (2.7 at worst) at the lowest frequencies tested, either way. Against published calculations of 12 defects, r²SCAN's added resistivity is within 40% for nine. For three shallow dopants it's about two to four times smaller than theirs, which we haven't explained."}, "results": {"r²SCAN": {"mean_conductivity_at_300_K_without_free_carriers_W_per_m_K": {"pure": 19.0, "1e17 per cm³": 19.0, "1e18 per cm³": 19.0, "1e19 per cm³": 18.5, "1e20 per cm³": 15.4, "1e21 per cm³": 8.6}, "defects_per_cm3_that_lower_it_by": {"a tenth": 4.3e+19, "half": 7.3e+20}, "with_1e20_defects_per_cm3": {"fall_at_300_K_percent": 19, "added_thermal_resistivity_at_300_K_m_K_per_kW": 12, "conductivity_at_300_K_with_part_of_the_scattering_W_per_m_K": {"the change of mass alone": 18.2, "the change of the bonds alone": 15.3}, "other_conductivities_W_per_m_K": {"along a, at 300 K": {"pure": 14.1, "with_defects": 11.7}, "along b, at 300 K": {"pure": 24.5, "with_defects": 19.3}, "across a and b, at 300 K": {"pure": 18.6, "with_defects": 15.4}, "at 200 K": {"pure": 32.5, "with_defects": 23.5}, "at 400 K": {"pure": 13.6, "with_defects": 11.7}, "at 600 K": {"pure": 8.71, "with_defects": 7.91}, "with boundaries that limit free paths to 20 nm, at 300 K": {"pure": 6.17, "with_defects": 5.14}, "with boundaries that limit free paths to 100 nm, at 300 K": {"pure": 10.2, "with_defects": 8.04}, "with boundaries that limit free paths to 1000 nm, at 300 K": {"pure": 15.0, "with_defects": 11.8}}, "below_which_half_of_the_heat_is_carried_by_relaxation_times_at_300_K": {"frequency_THz": {"pure": 2.3}, "free_path_nm": {"pure": 79}}, "mean_scattering_rates_of_phonons_at_300_K_per_ns": {"1 THz": {"by_the_defects": 0.82, "by_their_mass_alone": 0.052, "by_their_bonds_alone": 0.78, "in_the_pure_crystal": 16}, "1.5 THz": {"by_the_defects": 3.5, "by_their_mass_alone": 0.25, "by_their_bonds_alone": 3.3, "in_the_pure_crystal": 36}, "2 THz": {"by_the_defects": 11, "by_their_mass_alone": 0.87, "by_their_bonds_alone": 11, "in_the_pure_crystal": 63}, "3 THz": {"by_the_defects": 65, "by_their_mass_alone": 3.9, "by_their_bonds_alone": 72, "in_the_pure_crystal": 130}, "4 THz": {"by_the_defects": 86, "by_their_mass_alone": 16, "by_their_bonds_alone": 94, "in_the_pure_crystal": 210}, "6 THz": {"by_the_defects": 120, "by_their_mass_alone": 45, "by_their_bonds_alone": 120, "in_the_pure_crystal": 320}}}, "lowest_resonance": {"frequency_THz": 3.6}, "the_guest's_neighbours": [{"to": "1 O", "distance_Å": 1.29, "stretching_constant_eV_per_Å2": 33.6}, {"to": "2 O", "distance_Å": 1.31, "stretching_constant_eV_per_Å2": 26.6}, {"to": "1 O", "distance_Å": 2.57, "stretching_constant_eV_per_Å2": -1.8}], "Ga's_neighbours_in_the_pure_crystal": [{"to": "3 O", "distance_Å": 1.84, "stretching_constant_eV_per_Å2": 13.2}, {"to": "1 O", "distance_Å": 1.87, "stretching_constant_eV_per_Å2": 10.5}], "principal_stiffnesses_against_moving_that_atom_alone_eV_per_Å2": {"C": [19.7, 61.4, 66.8], "Ga in the pure crystal": [19.5, 24.7, 26.8]}}, "HSE06": {"mean_conductivity_at_300_K_without_free_carriers_W_per_m_K": {"pure": 16.4, "1e17 per cm³": 16.4, "1e18 per cm³": 16.4, "1e19 per cm³": 16.0, "1e20 per cm³": 13.4, "1e21 per cm³": 7.48}, "defects_per_cm3_that_lower_it_by": {"a tenth": 4.3e+19, "half": 7.5e+20}, "with_1e20_defects_per_cm3": {"fall_at_300_K_percent": 19, "added_thermal_resistivity_at_300_K_m_K_per_kW": 14, "conductivity_at_300_K_with_part_of_the_scattering_W_per_m_K": {"the change of mass alone": 15.8, "the change of the bonds alone": 13.2}, "other_conductivities_W_per_m_K": {"along a, at 300 K": {"pure": 12.1, "with_defects": 9.96}, "along b, at 300 K": {"pure": 20.9, "with_defects": 16.6}, "across a and b, at 300 K": {"pure": 16.3, "with_defects": 13.5}, "at 200 K": {"pure": 27.7, "with_defects": 20.1}, "at 400 K": {"pure": 11.8, "with_defects": 10.1}, "at 600 K": {"pure": 7.61, "with_defects": 6.93}, "with boundaries that limit free paths to 20 nm, at 300 K": {"pure": 5.65, "with_defects": 4.75}, "with boundaries that limit free paths to 100 nm, at 300 K": {"pure": 9.04, "with_defects": 7.19}, "with boundaries that limit free paths to 1000 nm, at 300 K": {"pure": 13.1, "with_defects": 10.3}}, "below_which_half_of_the_heat_is_carried_by_relaxation_times_at_300_K": {"frequency_THz": {"pure": 2.2}, "free_path_nm": {"pure": 74}}, "mean_scattering_rates_of_phonons_at_300_K_per_ns": {"1 THz": {"by_the_defects": 1.0, "by_their_mass_alone": 0.05, "by_their_bonds_alone": 0.97, "in_the_pure_crystal": 21}, "1.5 THz": {"by_the_defects": 4.6, "by_their_mass_alone": 0.25, "by_their_bonds_alone": 4.5, "in_the_pure_crystal": 47}, "2 THz": {"by_the_defects": 15, "by_their_mass_alone": 0.87, "by_their_bonds_alone": 16, "in_the_pure_crystal": 82}, "3 THz": {"by_the_defects": 86, "by_their_mass_alone": 3.5, "by_their_bonds_alone": 100, "in_the_pure_crystal": 160}, "4 THz": {"by_the_defects": 98, "by_their_mass_alone": 14, "by_their_bonds_alone": 100, "in_the_pure_crystal": 280}, "6 THz": {"by_the_defects": 120, "by_their_mass_alone": 49, "by_their_bonds_alone": 120, "in_the_pure_crystal": 380}}}, "lowest_resonance": {"frequency_THz": 3.1}, "the_guest's_neighbours": [{"to": "1 O", "distance_Å": 1.29, "stretching_constant_eV_per_Å2": 35.2}, {"to": "2 O", "distance_Å": 1.3, "stretching_constant_eV_per_Å2": 29.1}, {"to": "1 O", "distance_Å": 2.6, "stretching_constant_eV_per_Å2": -1.6}], "Ga's_neighbours_in_the_pure_crystal": [{"to": "3 O", "distance_Å": 1.84, "stretching_constant_eV_per_Å2": 12.8}, {"to": "1 O", "distance_Å": 1.87, "stretching_constant_eV_per_Å2": 9.9}], "principal_stiffnesses_against_moving_that_atom_alone_eV_per_Å2": {"C": [21.9, 67.0, 71.0], "Ga in the pure crystal": [19.4, 24.2, 26.8]}}, "PBEsol": {"mean_conductivity_at_300_K_without_free_carriers_W_per_m_K": {"pure": 17.2, "1e17 per cm³": 17.2, "1e18 per cm³": 17.2, "1e19 per cm³": 16.8, "1e20 per cm³": 14.1, "1e21 per cm³": 7.87}, "defects_per_cm3_that_lower_it_by": {"a tenth": 4.6e+19, "half": 7.6e+20}, "with_1e20_defects_per_cm3": {"fall_at_300_K_percent": 18, "added_thermal_resistivity_at_300_K_m_K_per_kW": 13, "conductivity_at_300_K_with_part_of_the_scattering_W_per_m_K": {"the change of mass alone": 16.5, "the change of the bonds alone": 13.9}, "other_conductivities_W_per_m_K": {"along a, at 300 K": {"pure": 12.5, "with_defects": 10.4}, "along b, at 300 K": {"pure": 22.4, "with_defects": 17.9}, "across a and b, at 300 K": {"pure": 16.8, "with_defects": 13.9}, "at 200 K": {"pure": 29.1, "with_defects": 21.3}, "at 400 K": {"pure": 12.3, "with_defects": 10.7}, "at 600 K": {"pure": 7.93, "with_defects": 7.24}, "with boundaries that limit free paths to 20 nm, at 300 K": {"pure": 5.83, "with_defects": 4.89}, "with boundaries that limit free paths to 100 nm, at 300 K": {"pure": 9.48, "with_defects": 7.56}, "with boundaries that limit free paths to 1000 nm, at 300 K": {"pure": 13.8, "with_defects": 10.9}}, "below_which_half_of_the_heat_is_carried_by_relaxation_times_at_300_K": {"frequency_THz": {"pure": 2.2}, "free_path_nm": {"pure": 72}}, "mean_scattering_rates_of_phonons_at_300_K_per_ns": {"1 THz": {"by_the_defects": 0.94, "by_their_mass_alone": 0.059, "by_their_bonds_alone": 0.89, "in_the_pure_crystal": 18}, "1.5 THz": {"by_the_defects": 4.0, "by_their_mass_alone": 0.29, "by_their_bonds_alone": 3.8, "in_the_pure_crystal": 40}, "2 THz": {"by_the_defects": 14, "by_their_mass_alone": 1.1, "by_their_bonds_alone": 13, "in_the_pure_crystal": 70}, "3 THz": {"by_the_defects": 75, "by_their_mass_alone": 5.0, "by_their_bonds_alone": 80, "in_the_pure_crystal": 140}, "4 THz": {"by_the_defects": 85, "by_their_mass_alone": 19, "by_their_bonds_alone": 95, "in_the_pure_crystal": 230}, "6 THz": {"by_the_defects": 130, "by_their_mass_alone": 46, "by_their_bonds_alone": 140, "in_the_pure_crystal": 350}}}, "lowest_resonance": {"frequency_THz": 3.4}, "the_guest's_neighbours": [{"to": "1 O", "distance_Å": 1.29, "stretching_constant_eV_per_Å2": 32.6}, {"to": "2 O", "distance_Å": 1.32, "stretching_constant_eV_per_Å2": 26.1}, {"to": "1 O", "distance_Å": 2.56, "stretching_constant_eV_per_Å2": -1.7}], "Ga's_neighbours_in_the_pure_crystal": [{"to": "3 O", "distance_Å": 1.84, "stretching_constant_eV_per_Å2": 12.2}, {"to": "1 O", "distance_Å": 1.87, "stretching_constant_eV_per_Å2": 9.6}], "principal_stiffnesses_against_moving_that_atom_alone_eV_per_Å2": {"C": [17.6, 60.2, 65.1], "Ga in the pure crystal": [18.0, 22.8, 25.0]}}}, "agreement": "At 300 K, 1e20 of these defects per cm³ lower the mean conductivity by 19% in r²SCAN, 19% in HSE06 and 18% in PBEsol. So the methods agree closely on the added resistivity, whose largest value is 1.15 times the smallest. Beside that of the Ga that it replaces, the guest's mean stiffness is 108% higher in r²SCAN, 127% higher in HSE06 and 117% higher in PBEsol. In every method the change of the bonds alone scatters more than that of mass. The lowest resonance is at 3.6 THz in r²SCAN, 3.1 THz in HSE06 and 3.4 THz in PBEsol.", "structure": {"host": {"cell_in_Å": {"r²SCAN": {"a": 12.276, "b": 3.047, "c": 5.822, "β": 103.8}, "HSE06": {"a": 12.285, "b": 3.042, "c": 5.807, "β": 103.736}, "PBEsol": {"a": 12.273, "b": 3.049, "c": 5.811, "β": 103.733}}, "sites_in_r²SCAN": [["Ga", "4i", 0.0907, 0.0, 0.295], ["Ga", "4i", 0.3412, 0.0, 0.1853], ["O", "4i", 0.1647, 0.0, 0.6094], ["O", "4i", 0.1733, 0.0, 0.0629], ["O", "4i", 0.4963, 0.0, 0.7561]], "starting_structure": "a measured one from the Crystallography Open Database"}, "the_guest's_place_in_r²SCAN_as_fractions_of_the_cell": [0.068, 0.0, 0.367], "nearby_atoms_in_r²SCAN_in_Å_from_the_guest_with_x_along_a_and_y_in_the_plane_of_a_and_b": [["C", 0.0, 0.0, 0.0], ["O", 0.67, 0.0, 1.1], ["O", -0.41, -1.13, -0.53], ["O", -0.41, 1.13, -0.53], ["O", 1.82, 0.0, -1.81], ["O", -2.89, 0.0, 0.14], ["Ga", 0.47, 2.94, -0.37], ["Ga", 0.47, -2.94, -0.37], ["O", -1.41, -1.5, 2.19], ["O", -1.41, 1.51, 2.19], ["Ga", 0.45, -1.59, 2.62], ["Ga", 0.45, 1.59, 2.63], ["Ga", -2.45, 0.0, 1.93], ["Ga", -2.62, -1.49, -1.06], ["Ga", -2.62, 1.49, -1.06], ["O", -2.37, 0.0, -2.41]]}, "notes": {"on all the methods": ["These values are for this defect alone, spread at random, with no clusters or precipitates. The higher concentrations may be far more than the crystal can dissolve.", "A charged defect comes with free carriers or with other defects that balance its charge, and their own scattering is left out, as is any heat that carriers conduct. For a shallow dopant, the free carriers can scatter more than the dopant does.", "The charge's pull on the ions is included only within the supercell. In 16 tests in r²SCAN, carrying it on to 11 Å by Coulomb's law typically raised the added resistivity by about 10% (from −4 to +21%), so it's probably a little low here, unless other charges screen that pull. The rates at the lowest frequencies typically rose by half, and at most nearly threefold, while some others fell. In 56 more tests it moved the lowest resonance by over 10% in about a tenth, and at most by a factor of two.", "In r²SCAN the guest has moved 0.6 Å off the site of the Ga that it replaces, so it isn't a plain substitution.", "Spin–orbit coupling is left out.", "In r²SCAN, the added resistivity at 1e20 per cm³ changes by 3.4% without the finest mesh of wavevectors, by relaxation times, and by 8.1% if the second neighbours' own force constants come from the strain alone.", "One of the pure crystal's shear moduli can be found from its long waves in two ways, which elasticity requires to agree. As speeds of sound, they differ by 8% in r²SCAN, probably from errors in the supercell's most distant force constants. ", "The pure crystal's own force constants and scattering rates were calculated once beforehand, in 1,291 core-hours, which the runs below leave out.", "VASP prints its BRMIX warning once in a charged cell's first, rough run, since that starts from neutral atoms' density. That one is harmless."]}, "run_times": ["r²SCAN relaxation in VASP, 2 runs (90 atoms): 1,043 to 1,717 s each on 16 vCPUs (AMD EPYC).", "r²SCAN force constants in VASP, 6 runs (90 atoms): 1,464 to 3,345 s each on 16 vCPUs (AMD EPYC, Intel Xeon).", "the change in the force constants, and the supercell's stability, 5 runs: 1 to 2 s each on 4 vCPUs (AMD EPYC, Intel Xeon).", "r²SCAN relaxation in VASP, 2 runs (160 atoms): 908 to 1,540 s each on 32 vCPUs (AMD EPYC, Intel Xeon).", "r²SCAN force constants in VASP, 8 runs (160 atoms): 1,381 to 2,984 s each on 32 vCPUs (AMD EPYC, Intel Xeon).", "the T-matrix, and the Boltzmann equation in phono3py, 3 runs: 137 to 241 s each on 16 vCPUs (AMD EPYC, Intel Xeon).", "the scattering's phase shifts, for any resonances, 3 runs: 69 to 85 s each on 16 vCPUs (AMD EPYC).", "HSE06 relaxation in VASP, 3 runs (90 atoms): 828 to 2,594 s each on 32 vCPUs (AMD EPYC, Intel Xeon).", "HSE06 force constants in VASP, 6 runs (90 atoms): 2,607 to 4,002 s each on 32 vCPUs (AMD EPYC, Intel Xeon).", "PBEsol relaxation in VASP (90 atoms): 678 s on 16 vCPUs (AMD EPYC).", "PBEsol force constants in VASP (90 atoms): 2,878 s on 16 vCPUs (AMD EPYC)."]}